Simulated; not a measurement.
{"formula": "La5Ge3", "space_group": "P6_3/mcm", "property": "surface energy and work function", "of": {"face": "(0 0 0 1)", "termination": "half a plane of La, with La3Ge3 at 1.70 Å beneath it as cut"}, "method": {"name": "r²SCAN on a slab", "program": "dft", "known_error": "In our r²SCAN tests on four faces of Fe and Ni, work functions were 0.25 to 1.0 eV too low, and Fe's mean surface energy matched measurement; other magnets' are untested."}, "notes": ["The slab was started in the crystal's magnetic order, and no other was tried at the face.", "The surface stress is rough: in our test on one face of a metal, it went from 0.8 to 1.9 N/m with the mesh and the thickness.", "The cut leaves half of one plane on each side, and a face that ends in a whole plane can have very different values.", "The cut breaks 16.7 La–Ge (3.31 to 3.59 Å) and 11.1 La–La (3.41 to 3.81 Å) bonds per nm², for the two new faces together.", "The slab is bare and stoichiometric. A learned potential (PET-OMat) chose its cut and starting positions, from which r²SCAN relaxed it, with its middle held. A reconstruction may have been missed, and no other thickness was tried.", "The remaining notes are on the crystal's structure and ground state.", "r²SCAN can give a metal moments that are too large, or that the real one lacks, and can choose the wrong order."], "structure": {"cell": {"a": 9.112, "c": 6.821}, "sites": [["La", "4d", "1/3", "2/3", 0], ["La", "6g", 0.2618, 0, 0.25], ["Ge", "6g", 0.616, 0, 0.25]], "relaxed_in": "r²SCAN", "starting_structure": "a calculated one from the Materials Project", "slab": {"atoms": 32, "thickness_A": 13.6, "surface_cell": {"a": 9.11, "b": 9.11, "gamma": 120.0}}}, "values": {"surface_energy_J_per_m2": 0.8, "work_function_eV": 2.14, "tensile_surface_stress_averaged_over_directions_N_per_m": 0.5, "outer_atoms_move_out_from_slab_middle_A": {"La": -0.15}}, "ground_state": {"method": "r²SCAN", "program": "dft", "energy_above_hull_meV_per_atom": 36, "magnetic_order": "ferromagnetic"}, "notes_on_the_results": {"notes": ["Another cut of this face gives 0.78 J/m², as the mean of its two sides."]}, "run_times": {"this_property": ["The learned potential PET-OMat, first guess at the structure, which DFT may not use (16 atoms): 9 s on 4 vCPUs (AMD EPYC).", "The learned potential PET-OMat, screening and relaxations of candidate slabs, 3 runs (at most 96 atoms): from 70 s (1 face) to 4.0 min (12 faces) on 16 vCPUs (AMD EPYC), summing to 6.9 min.", "r²SCAN relaxation in a fixed cell, with its SCF unconverged (32 atoms, 16 k-points, spin-polarised, cell with vacuum, 4 steps): 26 min on 16 vCPUs (AMD EPYC).", "r²SCAN relaxation in a fixed cell, 5 runs (32 atoms, spin-polarised, cell with vacuum): from 11 min (24 k-points, 4 steps) to 76 min (16 k-points, 9 steps) on 16 vCPUs, summing to 2.6 h.", "r²SCAN single point, 8 runs (spin-polarised): from 2.0 min (16 atoms, 360 k-points) to 28 min (32 atoms, 36 k-points, cell with vacuum) on 16 vCPUs, summing to 80 min.", "Together these used 72 vCPU-hours.", "These runs were for 5 cuts of its faces together."]}}